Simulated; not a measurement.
{"formula": "Nb3Pb", "space_group": "Pm-3n", "property": "relaxed structure and ground state", "method": {"name": "SCAN", "program": "VASP 6.6.1", "in_general": "The crystal is relaxed with density functional theory in VASP, a plane-wave PAW code, using SCAN, a meta-GGA functional, with spin. DFT starts from a learned potential's guess (PET-MAD or PET-OMat) where that lies near the starting structure, and from the starting structure too where the guess goes far. A few collinear magnetic orders are tried wherever a moment survives, and the relaxation keeps the starting symmetry unless such an order lowers it. All this is at 0 K, for perfectly ordered crystals, without zero-point energy, spin–orbit coupling, a Hubbard U or long-range dispersion forces. VASP gives the energies, forces and stresses, and our own optimiser moves the atoms and the cell, with the stress corrected for the finite cutoff."}, "values": {"volume_Å3_per_atom": 18.99, "density_g_per_cm3": 10.62, "formation_energy_eV_per_atom": -0.021, "band_gap_eV": 0.0, "magnetic_order": "none"}, "structure": {"cell": {"a": 5.336}, "sites": [["Nb", "6c", 0.25, 0, 0.5], ["Pb", "2a", 0, 0, 0]], "relaxed_in": "SCAN", "starting_structure": "a measured one from the Crystallography Open Database", "before_relaxation": {"space_group": "Pm-3n", "cell": {"a": 5.27}, "sites": [["Nb", "6c", 0.25, 0, 0.5], ["Pb", "2a", 0, 0, 0]]}}, "measured": ["Measured at an unlisted temperature: a = 5.270 Å (Monatshefte für Chemie 94, 473, 1963; COD 1523834). The relaxed volume is 3.8% larger."], "notes_on_the_results": {"notes": ["Relaxed Nb₃Pb: space group Pm-3n, 8 atoms in the primitive cell, 18.99 Å³ per atom, 10.62 g/cm³", "Neighbours: Nb has 10 Nb (2 at 2.67 and 8 at 3.27 Å) and 4 Pb at 2.98 Å. Pb has 12 Nb at 2.98 Å [icosahedron].", "Formation energy: −0.021 eV per atom, from bcc Nb (space group Im-3m) and fcc Pb (space group Fm-3m).", "Magnetism: no moments. No lower state came from starting with parallel or opposed spins. The relaxation ended with a net 0.16 μB in its cell of 8 atoms, which counts as only a trace, so the final run had no spin.", "Band gap (SCAN): none, so it is a metal. The density of states at the Fermi level, averaged over about 0.1 eV, is 1.60 per eV per atom."]}, "run_times": {"this_calculation": ["VASP, SCAN single point, 6 runs (8 atoms): from 72 s (256 k-points, light settings) to 7.8 min (256 k-points, spin-polarised, light settings) on 4 vCPUs, summing to 28 min.", "VASP, SCAN single point, 3 runs (16 atoms, 128 k-points, spin-polarised, light settings): 9.1 to 31 min each on 16 vCPUs (AMD EPYC), summing to 53 min.", "The learned potential PET-OMat, finite-difference Hessian to precondition DFT's relaxation, 2 runs (8 atoms): 9 to 10 s each on 4 vCPUs (AMD EPYC).", "VASP, SCAN relaxation, 2 runs (8 atoms, 128 k-points, spin-polarised, 3 steps): 8.4 to 20 min each on 16 vCPUs (AMD EPYC).", "VASP, SCAN single point with band energies (8 atoms, 500 k-points, bands at 48 k-points): 7.8 min on 4 vCPUs (AMD EPYC).", "Together these used 24 vCPU-hours."]}}